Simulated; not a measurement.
{"formula": "Li4Mn3NbS8", "space_group": "R-3m", "property": "magnetic ground state among collinear orders", "method": {"name": "r²SCAN", "program": "dft", "known_error": "On metals of V to Ni other than oxides and halides in our tests, it told rightly whether a magnet has a net moment or is an antiferromagnet in 82 of 96, made strong magnets' net moments 14% too large on average, and gave moments to 13 of 22 that have no magnetic order. Its competing phases and elements may have used any of our builds. Put on one zero, their energies agreed within 0.13 meV per atom in nine of ten, but about one magnetic run in fifty ended in another state."}, "notes": ["The moments are spins alone, and a site's is that within a sphere whose radius is about 0.4 of its atom's shortest bond.", "A label such as S1 counts that element's sites, in the structure's order.", "The polarisation is averaged over about 0.1 eV.", "Without a U, r²SCAN can turn an insulating sulfide or selenide with moments into a metal, as r²SCAN did GaV₄S₈ in our tests, though most such metals had no gap in HSE06 either.", "r²SCAN can give a metal moments that are too large, or that the real one lacks, and can choose the wrong order."], "caution": "Some of these results are doubtful; see the notes after them.", "structure": {"cell": {"a": 7.226, "c": 17.925}, "sites": [["Li", "3a", 0, 0, 0], ["Li", "9e", 0.5, 0, 0], ["Mn", "9d", 0.5, 0, 0.5], ["Nb", "3b", 0, 0, 0.5], ["S", "6c", 0, 0, 0.2398], ["S", "18h", 0.1622, 0.8378, 0.5795]], "relaxed_in": "r²SCAN", "starting_structure": "a calculated one from the Alexandria database"}, "values": {"magnetic_order": "ferromagnetic", "kind_of_order_is_decided_in_this_method": false, "net_moment_μB_per_formula_unit": 14.0, "magnetisation_T": 0.6, "site_moments_μB": {"Mn": 4.09, "Nb": 0.4, "S1": -0.04}, "spin_polarisation_at_fermi_level_percent": 100, "whole_band_gap_of_the_insulating_spin_eV": 1.32, "list_of_orders": [{"order": "parallel spins", "energy_meV_per_magnetic_atom": 0}, {"order": "spins opposed in 2/3 of the Mn–Mn pairs at 3.61 Å, 2/3 at 6.26 Å and 2/3 at 6.33 Å (0.1 μB on Nb)", "energy_meV_per_magnetic_atom": 2.4}, {"order": "spins opposed in none of the Mn–Mn pairs at 3.61 Å, none at 6.26 Å and half at 6.33 Å", "energy_meV_per_magnetic_atom": 8.9}, {"order": "spins opposed in 2/3 of the Mn–Mn pairs at 3.61 Å, 2/3 at 6.26 Å and 1/3 at 6.33 Å (0.1 μB on Nb)", "energy_meV_per_magnetic_atom": 9.7}]}, "ground_state": {"method": "r²SCAN", "program": "dft", "energy_above_hull_meV_per_atom": 35}, "notes_on_the_results": {"notes": ["By their coarse meshes of k-points, the list's energies can be several meV off.", "The magnetic order is undecided, since the lowest states are too close to rank with confidence. One of them has a net moment of 4.6 μB per formula unit, and the values are for another.", "This is the lowest state found from 16 collinear starts. The list's distances and energies, per Mn or Nb atom, are from rougher runs with fewer k-points, on the structure relaxed from parallel spins. With the full k-points, and relaxed only where that promised a gain, the best other state lies 2.9 meV per Mn or Nb atom higher. The list leaves out further states, from +22 up.", "The Nb ions lie on a symmetry axis and, by a rough count from the net moment, may have their d level partly filled, and no run started from a Jahn–Teller distortion that alternates from ion to ion. So r²SCAN could have missed a gap that needs such a distortion, or an order of the orbitals or charges.", "It is a half-metal, with its gap in the minority spin."]}}